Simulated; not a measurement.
{"formula": "La2Cu15Al2", "space_group": "R-3m", "property": "electric field gradients and quadrupole couplings", "method": {"name": "r²SCAN", "program": "dft", "known_error": "In our tests on 74 crystals, 83 quadrupole couplings of various elements lay typically 10% from the measured ones, and within 25% four times in five, though small ones can be far off."}, "notes": ["The gradients are for atoms at rest. Vzz is the tensor's principal value of largest size. A coupling is the size of eQVzz/h, for the isotope's tabulated quadrupole moment Q (Stone, IAEA, INDC(NDS)-0833, 2021). A site's number counts its element's sites in the structure's order."], "caution": "Some of these results are doubtful; see the notes after them.", "structure": {"cell": {"a": 8.61, "c": 12.73}, "sites": [["La", "6c", 0, 0, 0.3525], ["Cu", "9d", 0.5, 0, 0.5], ["Cu", "18f", 0.2885, 0, 0], ["Cu", "18h", 0.1629, 0.8371, 0.1796], ["Al", "6c", 0, 0, 0.1021]], "relaxed_in": "r²SCAN", "starting_structure": "a calculated one from the Alexandria database"}, "values": {"sites": {"La": {"Vzz_1e21_V_per_m2": 4.81, "asymmetry": 0.0, "isotope": "139La", "quadrupole_coupling_size_MHz": 24.0, "highest_NQR_line_MHz": 5.14}, "Cu1": {"Vzz_1e21_V_per_m2": 1.47, "asymmetry": 0.73, "Vzz_axis": "towards a neighbouring Al", "isotope": "63Cu", "quadrupole_coupling_size_MHz": 7.81, "highest_NQR_line_MHz": 4.24}, "Cu2": {"Vzz_1e21_V_per_m2": -3.61, "asymmetry": 0.18, "Vzz_axis": "at 19° to its shortest bond (to Cu)", "isotope": "63Cu", "quadrupole_coupling_size_MHz": 19.2, "highest_NQR_line_MHz": 9.66}, "Cu3": {"Vzz_1e21_V_per_m2": -3.53, "asymmetry": 0.6, "Vzz_axis": "at right angles to c", "isotope": "63Cu", "quadrupole_coupling_size_MHz": 18.8, "highest_NQR_line_MHz": 9.94}, "Al": {"Vzz_1e21_V_per_m2": -0.93, "asymmetry": 0.0, "isotope": "27Al", "quadrupole_coupling_size_MHz": 3.31, "highest_NQR_line_MHz": 0.994}}}, "ground_state": {"method": "r²SCAN", "program": "dft", "energy_above_hull_meV_per_atom": 48, "magnetic_order": "none"}, "notes_on_the_results": {"notes": ["By Löwdin's projections, Cu1's d orbitals hold 9.75 electrons, and dxy + dx²−y² − (dxz + dyz)/2 − dz² is +0.02, with z along the axis of Vzz; Cu2's d orbitals hold 9.76 electrons, and dxy + dx²−y² − (dxz + dyz)/2 − dz² is −0.01, with z along the axis of Vzz; Cu3's d orbitals hold 9.74 electrons, and dxy + dx²−y² − (dxz + dyz)/2 − dz² is 0.00, with z along the axis of Vzz. These counts move charge from anions to cations, so they compare only between sites with like neighbours, and to about 0.03 electron. A positive imbalance makes Vzz more positive, but uneven p orbitals, which aren't counted, often outweigh it.", "At La and Al, a coarser mesh of k-points may change the gradient by up to a quarter, or by 0.04 × 10²¹ V/m² where it is small."]}, "run_times": {"this_property": ["r²SCAN single point with electric field gradients, 2 runs (19 atoms): 22 s (400 k-points) and 39 s (864 k-points) on 16 vCPUs (Intel Xeon).", "r²SCAN single point (19 atoms, 400 k-points): 23 s on 16 vCPUs (Intel Xeon).", "Together these used 22 vCPU-minutes."]}}